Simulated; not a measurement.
{"material": "amorphous Al₂SiO₅", "defect": "interstitial Ag", "method": "These results are calculated by density functional theory, in the hybrid HSE06 unless a key names another functional. The film is modelled by 6 periodic cells, with no surface, which were chosen from 8 for a low energy, a wide gap and few dangling bonds. First the learned potential PET-MAD-S 1.6 quenched them from the melt at about 70 K/ps, with springs to keep hot anions from pairing. r²SCAN then aged each by keeping whichever of over 100 local disturbances lowered it, and r²SCAN+rVV10 relaxed it to zero stress. Plain r²SCAN then relaxed its atoms once more. Each site is a random hollow of a cell. The film only relaxes about the defect, and isn't melted or annealed with it, so an impurity that was there during growth may be bonded otherwise. The search can move the defect by a bond or more, and to another place at each charge. Our plane-wave PAW DFT code relaxed each charge at fixed volume and spin, first in r²SCAN (500 eV) from distorted starts and from the neighbouring charges' structures, and then in HSE06 (450 eV) from the best of those, at the k-point (¼, ¼, ¼), with Γ too for the band edges. Spin–orbit coupling and zero-point motion are left out. Charged cells have Kumagai and Oba's correction, and vertical levels that of Gake et al., both in our own code, with the film's dielectric constants from perturbation theory in r²SCAN, at Γ in one to three of its cells.", "known_error": "In our tests, mostly on vacancies, H and main-group guests in oxides and nitrides, a site's thermodynamic level in HSE06 moved by 0.05 eV in VASP at the same structures (root mean square), by 0.2 in a cell four times as large, and by 0.2 with 60% more starts, which moved a mean of six sites by 0.1. Most hardly moved, and a few by 1 eV or more. Those starts moved HSE06's vertical levels by 0.4 eV, and formation energies in both HSE06 and r²SCAN by 0.2, apart from two sites in Si₃N₄. Where we compared them, HSE06's gaps of such cells lay from about 1.5 eV under measured ones (SiO₂ and AlN) to about 1 over (Nb₂O₅), so whether a level near an edge is in a real film's gap isn't settled.", "check_against_measurements": "In HSE06, eleven vertical levels in amorphous oxides were 0.9 eV from measured absorption, photoemission and detrapping energies (root mean square), which misses our bar of 0.6, though an absorption also has the attraction that these leave out. The error in a change was 1.2 eV, against 2.1 for predicting none. HSE06's thermodynamic levels in two silicate glasses failed against redox potentials in melts: under 80% of pairs were in order, and changes were worse than predicting none. A melt compensates each charge and these cells don't, and the errors follow the defect's charge, by about 1 eV for each unit.", "warnings": ["Some of these results are doubtful; see the notes after them."], "definitions": "A level is the Fermi level at which two relaxed charges are equal in energy, whatever barrier lies between them. A vertical level keeps the atoms of its first charge, and has no attraction between electron and hole. Each method's edges are its own highest filled and lowest empty levels of the same cell with nothing added. They can be tail states, and they and the film's own traps can lie on the miscoordinated atoms that a fast quench leaves. U is the level at which a charge gains an electron less that at which it loses one. It is given only at sites where every carrier is on or beside the defect, and the spin on the Ag changes in both steps with no bond between anions made or broken, so its mean needn't be the difference of the mean levels. A carrier counts as spread if under about half of it lies in a sphere of 15 atoms' volume. So small a cell can't hold a shallow, hydrogen-like state. A state with no unpaired electron is spin-restricted. Each method has its own state of each charge, which is the lowest that it found, except that one with a spread carrier has to be 0.7 eV lower to count, and one with a carrier trapped elsewhere 0.5 eV. Charges that weren't tried can be lower, as the film itself can trap further carriers. A bond is any contact within 0.45 Å of the covalent radii's sum that no third atom bridges at over 80°. Formation energies have the Fermi level at the method's own valence edge, and exchange atoms with fcc Ag. They leave out what the glass itself gained, where undoing the defect shows a gain. If the Ag held all the change, its formal valence would be the charge. An atom's spin or share is that in its Voronoi cell.", "charges_tried": ["+2", "+1", "0", "−1"], "charges_left_out_as_too_large_for_the_cell": ["+3"], "site": "6 of 6", "place_angstrom": [4.35, 8.72, 4.6], "the_host_cells_atoms_by_number_of_bonds_in_r2scan": {"Al": {"4": 16, "5": 12}, "O": {"2": 30, "3": 40}, "Si": {"4": 14}}, "structure_before_relaxing_made_from_the_r2scan_host": {"lattice_angstrom": [[10.756, -0.027, -0.294], [-0.025, 11.6, -0.233], [-0.302, -0.238, 11.063]], "positions_angstrom": {"Al1": [3.7, 5.44, 9.63], "Al2": [6.23, 11.25, 5.33], "Al3": [1.6, 9.46, 2.93], "Al4": [10.2, 5.68, 7.86], "Al5": [1.47, 8.46, 7.43], "Al6": [0.37, 2.88, 9.09], "Al7": [8.28, 5.24, 5.98], "Al8": [6.31, 8.05, 1.37], "Al9": [2.16, 4.86, 0.36], "Al10": [10.16, 1.67, 4.22], "Al11": [3.55, 9.55, 9.63], "Al12": [0.6, 6.33, 2.18], "Al13": [4.52, 2.44, 5.74], "Al14": [3.62, 1.54, 2.77], "Al15": [4.08, 5.71, 5.46], "Al16": [8.96, 6.62, -0.29], "Al17": [0.92, 7.25, 9.82], "Al18": [1.61, 6.89, 4.69], "Al19": [8.89, 1.44, 1.36], "Al20": [6.4, 11.24, 2.11], "Al21": [2.3, 0.08, 4.79], "Al22": [10.54, 3.34, 0.12], "Al23": [7.59, 9.15, 4.2], "Al24": [10.59, 11.25, 8.12], "Al25": [3.98, 10.25, 1.8], "Al26": [8.38, 6.52, 2.61], "Al27": [1.57, 1.5, 6.78], "Al28": [7.94, 3.71, 8.82], "O29": [10.15, 5.16, 5.93], "O30": [2.06, 5.95, 10.19], "O31": [6.15, 1.55, 5.4], "O32": [7.86, 4.78, 10.47], "O33": [4.34, 1.95, 10.14], "O34": [0.55, 1.34, 8.21], "O35": [8.7, 1.38, 5.02], "O36": [0.85, 1.13, 5.23], "O37": [7.33, 5.46, 1.78], "O38": [0.73, 4.38, 8.18], "O39": [0.91, 10.24, 4.43], "O40": [10.05, 0.82, 2.66], "O41": [5.68, 9.67, 1.6], "O42": [4.01, 2.84, 1.74], "O43": [4.5, 1.97, 7.45], "O44": [2.85, 10.75, 3.15], "O45": [10.93, 9.98, 6.81], "O46": [7.53, 3.79, 5.47], "O47": [6.48, 8.93, 5.52], "O48": [2.91, 9.05, 6.61], "O49": [7.57, 0.45, 1.4], "O50": [0.72, 5.58, 3.87], "O51": [8.55, 4.98, 7.77], "O52": [9.98, 6.33, 9.64], "O53": [4.97, 8.73, 10.13], "O54": [4.62, 10.82, 5.7], "O55": [7.49, 8.03, 2.77], "O56": [8.89, 5.62, 3.96], "O57": [4.78, 0.3, 2.25], "O58": [3.07, 10.34, 0.15], "O59": [0.81, 10.67, 1.45], "O60": [1.17, 3.09, 10.63], "O61": [0.91, 8.56, 0.13], "O62": [3.37, 6.75, 4.04], "O63": [2.13, 3.08, 6.52], "O64": [3.39, 4.72, 8.12], "O65": [10.51, 1.47, 0.44], "O66": [7.72, 6.84, 6.01], "O67": [2.46, 0.01, 6.62], "O68": [9.64, 6.78, 1.37], "O69": [3.65, 4.31, 11.01], "O70": [7.4, 7.72, -0.21], "O71": [4.5, 4.09, 5.25], "O72": [9.25, 9.3, 4.67], "O73": [5.19, 6.23, 9.57], "O74": [7.98, 2.1, 7.43], "O75": [9.51, 3.05, 9.51], "O76": [3.52, 1.48, 4.55], "O77": [1.89, 1.41, 2.39], "O78": [8.84, 3.21, 1.08], "O79": [2.42, 6.11, 1.73], "O80": [3.88, 10.71, 8.41], "O81": [5.09, 6.79, 6.32], "O82": [6.61, 7.99, 8.13], "O83": [2.16, 8.56, 9.12], "O84": [0.73, 8.02, 5.75], "O85": [0.52, 7.11, 8.06], "O86": [2.28, 5.75, 6.07], "O87": [10.27, 3.33, 3.86], "O88": [9.01, 0.02, 8.82], "O89": [6.41, 0.77, 9.01], "O90": [6.9, 10.75, 3.74], "O91": [5.02, 6.96, 1.79], "O92": [0.49, 4.81, 1.18], "O93": [7.39, 11.21, 6.59], "O94": [6.25, 3.36, 8.94], "O95": [0.96, 7.85, 3.17], "O96": [6.31, 3.35, 0.64], "O97": [0.62, 10.74, 9.84], "O98": [3.12, 8.65, 2.15], "Si99": [3.58, 10.49, 6.85], "Si100": [-0.05, 9.46, 5.51], "Si101": [6.43, 7.64, 6.51], "Si102": [3.56, 7.09, 2.4], "Si103": [1.43, 10.06, -0.04], "Si104": [7.59, 4.28, 0.76], "Si105": [5.33, 2.02, 8.82], "Si106": [2.13, 4.52, 7.2], "Si107": [0.58, 0.71, 1.92], "Si108": [10.25, 4.82, 4.34], "Si109": [7.6, 2.24, 5.79], "Si110": [7.7, 0.53, 8.07], "Si111": [5.96, 7.61, 9.55], "Si112": [4.73, 3.16, 0.37], "Ag113": [4.35, 8.72, 4.6]}}, "gap_in_hse06_ev": 5.57, "gap_in_r2scan_ev": 4.43, "levels": [{"charges": "+2/+1", "above_valence_edge_in_hse06_ev": -0.04, "below_conduction_edge_in_hse06_ev": 5.61, "above_valence_edge_in_r2scan_ev": -0.55, "notes_on_hse06": ["Here it lies below the valence edge, so charge +2 is at best metastable."]}, {"charges": "+1/0", "above_valence_edge_in_hse06_ev": 4.62, "below_conduction_edge_in_hse06_ev": 0.95, "above_valence_edge_in_r2scan_ev": 3.73}, {"charges": "0/−1", "above_valence_edge_in_hse06_ev": 4.16, "below_conduction_edge_in_hse06_ev": 1.41, "above_valence_edge_in_r2scan_ev": 3.32}, {"charges": "+1/−1", "above_valence_edge_in_hse06_ev": 4.39, "below_conduction_edge_in_hse06_ev": 1.18, "above_valence_edge_in_r2scan_ev": 3.53}], "vertical_levels": [{"from_charge": "+2", "to_charge": "+1", "above_valence_edge_in_hse06_ev": 1.29, "below_conduction_edge_in_hse06_ev": 4.28}, {"from_charge": "+1", "to_charge": "+2", "above_valence_edge_in_hse06_ev": -1.03, "below_conduction_edge_in_hse06_ev": 6.6, "notes_on_hse06": ["Here it lies within the valence band."]}, {"from_charge": "0", "to_charge": "+1", "above_valence_edge_in_hse06_ev": 2.47, "below_conduction_edge_in_hse06_ev": 3.1}, {"from_charge": "0", "to_charge": "−1", "above_valence_edge_in_hse06_ev": 5.63, "below_conduction_edge_in_hse06_ev": -0.06, "notes_on_hse06": ["Here it lies within the conduction band."]}, {"from_charge": "−1", "to_charge": "0", "above_valence_edge_in_hse06_ev": 2.57, "below_conduction_edge_in_hse06_ev": 3.0}], "u_by_charge_in_hse06_ev": {"+1": 4.66, "0": -0.46}, "states_in_hse06": [{"charge": "+2", "unpaired_electrons": 1, "carriers": "on or beside the defect", "formation_energy_in_r2scan_ev": -0.25, "correction_included_in_hse06_ev": 1.56, "bonds_of_the_added_Ag": "O at 2.10, O at 2.18, O at 2.32, O at 2.33, O at 2.49 Å", "atoms_with_most_spin": [{"atom": "Ag113", "spin": 0.48}, {"atom": "O54", "spin": 0.22, "from_the_added_atom_angstrom": 2.1, "bonds": "Si at 1.65, Al at 1.77, Ag at 2.10 Å"}, {"atom": "O47", "spin": 0.12, "from_the_added_atom_angstrom": 2.2, "bonds": "Si at 1.66, Al at 1.77, Ag at 2.18 Å"}], "unpaired_electrons_tried_in_either_method": [1], "starts": {"HSE06": 1, "r²SCAN": 10}, "largest_force_ev_per_angstrom": 0.021, "relaxed_positions_of_atoms_that_moved_over_0.15_angstrom": {"Al2": [6.28, 11.46, 5.28], "Al21": [2.18, 0.2, 4.62], "O39": [0.81, 10.32, 4.33], "O42": [3.85, 2.79, 1.64], "O44": [3.0, 10.49, 3.38], "O47": [6.41, 8.74, 5.4], "O54": [4.75, 10.73, 5.82], "O62": [3.42, 6.92, 4.06], "O65": [10.6, 1.49, 0.56], "O67": [2.51, 0.08, 6.48], "O77": [1.89, 1.1, 2.75], "O80": [3.75, 10.88, 8.47], "O98": [3.07, 8.61, 2.01], "Si99": [3.54, 10.65, 6.92], "Ag113": [4.33, 8.94, 4.81]}}, {"charge": "+1", "unpaired_electrons": 0, "carriers": "on or beside the defect", "lowest_of_the_charges_tried_at_fermi_levels": "below 4.39 eV", "formation_energy_in_r2scan_ev": -0.81, "correction_included_in_hse06_ev": 0.52, "bonds_of_the_added_Ag": "O at 2.33, O at 2.40, O at 2.42, O at 2.46 Å", "unpaired_electrons_tried_in_either_method": [0, 2], "starts": {"HSE06": 1, "r²SCAN": 10}, "largest_force_ev_per_angstrom": 0.018, "relaxed_positions_of_atoms_that_moved_over_0.15_angstrom": {"Al2": [6.29, 11.39, 5.34], "Al21": [2.21, 0.18, 4.65], "O42": [3.89, 2.79, 1.66], "O44": [2.96, 10.58, 3.29], "O53": [4.99, 8.86, 10.05], "O54": [4.78, 10.85, 5.93], "O77": [1.89, 1.19, 2.67], "O80": [3.7, 10.89, 8.49], "Si99": [3.57, 10.63, 6.93], "Ag113": [4.32, 8.87, 4.66]}}, {"charge": "0", "unpaired_electrons": 1, "carriers": "on or beside the defect", "formation_energy_in_r2scan_ev": 2.92, "bonds_of_the_added_Ag": "O at 2.32, O at 2.41, O at 2.50, Al at 2.69 Å", "atoms_with_most_spin": [{"atom": "Ag113", "spin": 0.28}, {"atom": "Al3", "spin": 0.2, "from_the_added_atom_angstrom": 2.7, "bonds": "O at 1.73, O at 1.77, O at 1.84, O at 1.86, Ag at 2.69 Å"}, {"atom": "Al18", "spin": 0.1, "from_the_added_atom_angstrom": 3.0, "bonds": "O at 1.81, O at 1.83, O at 1.89, O at 1.90, O at 2.01 Å"}], "unpaired_electrons_tried_in_either_method": [1], "starts": {"HSE06": 1, "r²SCAN": 12}, "largest_force_ev_per_angstrom": 0.024, "relaxed_positions_of_atoms_that_moved_over_0.15_angstrom": {"Al3": [1.96, 9.22, 3.37], "O48": [2.92, 9.21, 6.82], "O53": [4.99, 8.85, 10.03], "O54": [4.75, 10.86, 5.99], "O59": [0.69, 10.8, 1.32], "O62": [3.48, 6.43, 3.9], "O80": [3.7, 10.92, 8.58], "Si99": [3.55, 10.69, 7.02], "Si102": [3.63, 6.96, 2.33], "Ag113": [4.12, 8.71, 4.89]}}, {"charge": "−1", "unpaired_electrons": 0, "carriers": "on or beside the defect", "lowest_of_the_charges_tried_at_fermi_levels": "above 4.39 eV", "formation_energy_in_r2scan_ev": 6.24, "correction_included_in_hse06_ev": -0.04, "bonds_of_the_added_Ag": "O at 2.32, O at 2.42, Al at 2.51, Al at 2.64 Å", "unpaired_electrons_tried_in_either_method": [0], "starts": {"HSE06": 1, "r²SCAN": 23}, "largest_force_ev_per_angstrom": 0.017, "relaxed_positions_of_atoms_that_moved_over_0.15_angstrom": {"Al3": [2.1, 9.07, 3.48], "Al5": [1.34, 8.53, 7.54], "Al8": [6.38, 8.11, 1.22], "Al13": [4.45, 2.31, 5.82], "Al15": [4.23, 5.55, 5.22], "Al18": [1.62, 6.98, 4.82], "O39": [0.98, 10.2, 4.56], "O47": [6.44, 8.82, 5.41], "O48": [2.81, 9.25, 6.94], "O53": [4.99, 8.79, 9.98], "O54": [4.7, 10.75, 5.99], "O59": [0.65, 10.81, 1.28], "O62": [4.24, 6.09, 3.55], "O71": [4.58, 3.92, 5.36], "O80": [3.73, 10.91, 8.63], "O81": [5.19, 6.64, 6.22], "O84": [0.57, 8.02, 5.86], "O86": [2.39, 5.65, 6.0], "O91": [5.09, 6.97, 1.21], "O98": [3.37, 8.48, 2.24], "Si99": [3.53, 10.68, 7.07], "Si102": [3.84, 6.88, 2.22], "Ag113": [3.87, 8.33, 5.09]}}], "notes_on_the_results": {"warnings": ["HSE06 often shares a hole between two O in silica, as at five of our six sites of Al there, where spin resonance finds it on one."]}}